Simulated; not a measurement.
{"subject": "GaAs with Bi on 3.12% of the As sites (6.9×10²⁰ cm⁻³)", "series": ["Dopants on 3.12% of the As sites of GaAs (6.9×10²⁰ cm⁻³)", "Bi on As in GaAs"], "host": {"name": "GaAs", "space_group": "F-43m", "conventional_vectors_ang": {"a": [5.668, 0.0, 0.0], "b": [0.0, 5.668, 0.0], "c": [0.0, 0.0, 5.668]}, "about": "Its lattice was relaxed beforehand in our DFT code, with r²SCAN.", "conduction_edge_at": "Γ", "valence_edge_at": "Γ"}, "cell": {"about": "One neutral dopant in a periodic cell with the undoped lattice, so the dopants form an ordered array, all of them substitutional, with no pairs, clusters or compensating defects. It doesn't show whether so much can be dissolved, or how much of it would be active in a real sample. In particular, one neutral dopant can't form a negative DX centre by taking another's electron.", "formula": "Ga32As31Bi", "nearest_dopants_apart_ang": 11.3, "vectors_ang": [[11.336, 0.0, 0.0], [0.0, 11.336, 0.0], [0.0, 0.0, 11.336]]}, "structure": {"method": "r²SCAN in VASP 6.6.1 (our patched build), on a k-mesh of 3×3×3, through Γ, with our own optimiser. PBEsol first relaxed 6 starts with no symmetry in a cell of 64 atoms: the dopant on its site, with its neighbours moved out or in, with a bond broken in either of two ways, and shaken. r²SCAN then relaxed the lowest few there, each with the symmetry that it nearly had, and the best once more with no symmetry and a bond stretched. A form with less symmetry is taken only if it's lower by about 0.03 eV. In r²SCAN, a dopant whose valence differs from the replaced atom's began with a moment, and unless one is given lost it, or was lower without it. A hybrid's own relaxation, which wasn't run, might trap a carrier that this leaves free.", "site": "As site, beside 4 Ga", "point_group": "-43m", "keeps_the_site's_symmetry": true, "dopant's_move_ang": 0.0, "bonds_ang": ["Ga 2.635", "Ga 2.635", "Ga 2.635", "Ga 2.635"], "the_replaced_atom's_bonds_ang": ["Ga 2.454", "Ga 2.454", "Ga 2.454", "Ga 2.454"], "atoms_near_the_dopant_ang": ["Bi 0.000 0.000 0.000", "Ga 1.521 -1.521 1.521", "Ga 1.521 1.521 -1.521", "Ga -1.521 -1.521 -1.521", "Ga -1.521 1.521 1.521", "As 0.001 2.866 2.866", "As -0.001 2.866 -2.866", "As -0.001 -2.866 2.866", "As 0.001 -2.866 -2.866", "As 2.866 0.001 2.866", "As 2.866 -0.001 -2.866", "As 2.866 2.866 0.001", "As 2.866 -2.866 -0.001", "As -2.866 -0.001 2.866", "As -2.866 0.001 -2.866", "As -2.866 2.866 -0.001", "As -2.866 -2.866 0.001"]}, "lattice_strain": {"method": "r²SCAN in VASP 6.6.1 (our patched build): the doped cell's stress, less the undoped cell's and corrected for the plane waves' cutoff and the forces left on its atoms, over the host's stiffness. This is the strain that would free the cell, to first order, averaged over the dopant's orientations. It includes the free carriers' own effect. The bands below are at the undoped lattice, and the gap's further change is the undoped host's under this strain, in r²SCAN.", "known_error": "Against measured lattices, for 17 dopants in Si, Ge, diamond, GaAs, GaSb and two oxides, the median error in the strain over the dopants' density was 0.25 Å³, or 9%, with every sign right, which passed our check. In those oxides, Nb's in SrTiO₃ was 1% too large, and Sn's in In₂O₃ 37% too small. It has no layered host.", "mean_linear_strain_percent": 0.37, "linear_strain_over_the_dopants'_density_ang3": 5.39, "gap's_further_change_eV": -0.089}, "bands": {"method": "Each method is a self-consistent run in VASP 6.6.1 (our patched build) on the structure above, with a Gaussian smearing of 0.08 eV and no spin–orbit coupling. Our own script unfolds its orbitals by projecting them on the host's Bloch states. A doped cell's band edge is where most of the weight of the host's edge state has gone, so the dopant's own states may lie in the gap beyond it. Where the dopant splits degenerate states, an edge or valley is the mean of those that fold onto one k-point of the cell. Changes are from the same cell with no dopant, and an edge's own shift is against the mean potential at the cores of the host's atoms beyond the dopant's neighbours. A share on an atom is that of the weight within all the atoms' spheres. Carriers count as free where over half of their orbital (or 35%, if that gives a whole number of them) lies on the host's few states nearest the edge, or nearly all on its nearest dozen, and the edge itself holds some. Two filled orbitals that share one such state evenly count as one. The plane waves reach 430 eV, with the PAW files As_GW, Bi_d_GW and Ga_d_GW. The array folds host states near the conduction edge onto each other, and the dopant's self-consistent potential mixes them. The scattering potential is the root-mean-square matrix element between those that first become nearly level, about 0.42 eV from the edge and 0.96 Å⁻¹ apart, times the cell's volume. Where a second band is nearly level at the same wavevector, the mean includes the element with it too, which may be zero by symmetry. In the Born approximation the rate of scattering between them goes as its square. It isn't a mobility, and says nothing of scattering between other states. It's left out where the dopant mixes them strongly with further levels.", "known_error": "For 11 isovalent dopants in tetrahedral hosts and In₂O₃, HSE06's change of gap, with the lattice free, always had the measured sign, and a median error of 0.02 eV, or 18% (15 to 34% in the meta-GGAs). It missed our check on the differences between one host's dopants. In our tests on F in ZnO and Al in Si, a cutoff of 620 eV with finer grids moved the meta-GGAs' change of gap, Fermi level and mass by at most 1%. For Al in 54 atoms of Si, a finer k-mesh moved HSE06's by 3%, 1% and under 1%. The array's shape matters. For 147 dopants in two shapes of cell, scaled to one concentration, r²SCAN's change of gap differed by a median of 0.012 eV (28% of it), and for one in ten by over 0.04 eV, or more than its own size. ", "HSE06, a screened hybrid": {"k_mesh": "2×2×2, shifted off Γ", "spin": "It was run without spin.", "outcome": "It gives no free carriers.", "undoped_gap_eV": 1.304, "gap_change_eV": -0.072, "conduction_edge": {"shift_eV": 0.014, "weight_kept_percent": 95, "on_the_dopant_percent": 0.7}, "valence_edge": {"shift_eV": 0.085, "weight_kept_percent": 95, "on_the_dopant_percent": 6.9}, "gap_between_the_cell's_filled_and_empty_bands_at_the_k_points_run_eV": 1.232, "next_valleys": [{"band": "conduction", "at": "L", "from_the_edge_when_undoped_eV": 0.411, "change_eV": 0.0}], "conduction_band_at_the_level_that_one_electron_for_each_dopant_would_reach": {"slope_over_the_undoped_band's": 1.01, "at_each_pair_of_k_points": [1.01, 1.01, 1.01, 1.01], "with_only_the_seven_nearest_put_down_to_the_array": 1.0, "with_the_array's_own_slowing": 1.0, "weight_kept_percent": 97, "on_the_dopant_percent": 0.8, "mostly_in_its_shell": "s", "on_the_replaced_atom_when_undoped_percent": 1.3}}, "r²SCAN, a meta-GGA": {"k_mesh": "6×6×6, shifted off Γ", "spin": "It was run without spin.", "outcome": "It gives no free carriers.", "gap_change_eV": -0.067, "conduction_edge": {"shift_eV": 0.014, "weight_kept_percent": 95, "on_the_dopant_percent": 0.7}, "valence_edge": {"shift_eV": 0.081, "weight_kept_percent": 95, "on_the_dopant_percent": 6.7}, "gap_between_the_cell's_filled_and_empty_bands_at_the_k_points_run_eV": 0.859, "next_valleys": [{"band": "conduction", "at": "L", "from_the_edge_when_undoped_eV": 0.409, "change_eV": 0.001}], "conduction_band_at_the_level_that_one_electron_for_each_dopant_would_reach": {"slope_over_the_undoped_band's": 1.01, "at_each_pair_of_k_points": [1.01, 1.01, 1.01, 1.01], "with_only_the_seven_nearest_put_down_to_the_array": 1.0, "with_the_array's_own_slowing": 1.0, "weight_kept_percent": 97, "on_the_dopant_percent": 0.8, "mostly_in_its_shell": "s", "on_the_replaced_atom_when_undoped_percent": 1.2}, "scattering_potential_for_electrons_eV_ang3": 47.0}, "TASK, a meta-GGA made for band gaps": {"k_mesh": "6×6×6, shifted off Γ", "spin": "It was run without spin.", "outcome": "It gives no free carriers.", "gap_change_eV": -0.093, "conduction_edge": {"shift_eV": 0.001, "weight_kept_percent": 94, "on_the_dopant_percent": 0.5}, "valence_edge": {"shift_eV": 0.093, "weight_kept_percent": 94, "on_the_dopant_percent": 7.1}, "gap_between_the_cell's_filled_and_empty_bands_at_the_k_points_run_eV": 1.456, "next_valleys": [{"band": "conduction", "at": "L", "from_the_edge_when_undoped_eV": 0.337, "change_eV": 0.008}], "conduction_band_at_the_level_that_one_electron_for_each_dopant_would_reach": {"slope_over_the_undoped_band's": 1.01, "at_each_pair_of_k_points": [1.01, 1.01, 1.01, 1.01], "with_only_the_seven_nearest_put_down_to_the_array": 1.01, "with_the_array's_own_slowing": 1.0, "weight_kept_percent": 97, "on_the_dopant_percent": 0.8, "mostly_in_its_shell": "s", "on_the_replaced_atom_when_undoped_percent": 1.2}, "scattering_potential_for_electrons_eV_ang3": 55.0}, "LAK, a meta-GGA made for gaps and bonding": {"k_mesh": "6×6×6, shifted off Γ", "spin": "It was run without spin.", "outcome": "It gives no free carriers.", "gap_change_eV": -0.093, "conduction_edge": {"shift_eV": 0.004, "weight_kept_percent": 94, "on_the_dopant_percent": 0.5}, "valence_edge": {"shift_eV": 0.098, "weight_kept_percent": 93, "on_the_dopant_percent": 7.6}, "gap_between_the_cell's_filled_and_empty_bands_at_the_k_points_run_eV": 1.32, "next_valleys": [{"band": "conduction", "at": "L", "from_the_edge_when_undoped_eV": 0.269, "change_eV": 0.007}], "conduction_band_at_the_level_that_one_electron_for_each_dopant_would_reach": {"slope_over_the_undoped_band's": 1.01, "at_each_pair_of_k_points": [1.01, 1.01, 1.01, 1.01], "with_only_the_seven_nearest_put_down_to_the_array": 1.01, "with_the_array's_own_slowing": 1.0, "weight_kept_percent": 97, "on_the_dopant_percent": 0.9, "mostly_in_its_shell": "s", "on_the_replaced_atom_when_undoped_percent": 1.2}, "scattering_potential_for_electrons_eV_ang3": 41.0}, "agreement": "The methods agree on the number of free carriers. At the undoped lattice the gap narrows in HSE06, r²SCAN, TASK and LAK."}, "run_times": ["PBEsol relaxation of a doped cell in VASP, 6 runs (64 atoms): 223 to 331 s each on 8 vCPUs (AMD EPYC).", "r²SCAN relaxation of a doped cell in VASP, 3 runs (64 atoms): 660 to 4,022 s each on 32 vCPUs (AMD EPYC).", "r²SCAN stress of the doped cell in VASP (64 atoms): 1,328 s on 32 vCPUs (AMD EPYC).", "r²SCAN stress of the undoped cell in VASP (64 atoms): 769 s on 32 vCPUs (AMD EPYC).", "r²SCAN bands of the doped cell in VASP (64 atoms): 1,033 s on 32 vCPUs (Intel Xeon).", "r²SCAN bands of the undoped cell in VASP (64 atoms): 1,124 s on 32 vCPUs (AMD EPYC).", "TASK bands of the doped cell in VASP (64 atoms): 2,270 s on 32 vCPUs (AMD EPYC).", "TASK bands of the undoped cell in VASP (64 atoms): 997 s on 32 vCPUs (AMD EPYC).", "LAK bands of the doped cell in VASP (64 atoms): 800 s on 32 vCPUs (AMD EPYC).", "LAK bands of the undoped cell in VASP (64 atoms): 998 s on 32 vCPUs (AMD EPYC).", "HSE06 bands of the doped cell in VASP (64 atoms): 8,589 s on 32 vCPUs (AMD EPYC).", "HSE06 bands of the undoped cell in VASP (64 atoms): 5,250 s on 32 vCPUs (Intel Xeon)."]}